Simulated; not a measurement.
{"formula": "Sr4N2Br", "space_group": "R-3m", "property": "optical response and colour of a metal", "method": {"name": "r²SCAN+rVV10", "program": "dft", "known_error": "In our tests on 21 metals, its reflectance near 633 nm missed the measured one by 4 percentage points in the median, but by 19 to 28 in copper, TiN and AuAl₂, and in an earlier test by 38 in VN."}, "notes": ["The spectrum is that of independent particles, without local fields or spin–orbit coupling. The free electrons' damping isn't calculated, but taken as 0.1 eV. The transitions between bands are smeared by 0.1 eV, and their lifetimes, which would smooth peaks and dips, are left out.", "A reflectance is a flat surface's at normal incidence, and the colour is that of its mirror reflection in daylight. They and ε are means over polarisations. The film is free-standing and has that mean ε, and the sunlight is AM1.5G. The sphere is far smaller than the wavelength, and a value for a range is a mean over photon energy.", "Local fields would change ε most for light polarised perpendicular to its layers.", "The lowest plasmon is taken as the first energy at which ε₁ rises through zero with an ε₂ under 2, or under 5 if that zero is sharp. The strongest peak of energy loss can lie far higher."], "structure": {"cell": {"a": 3.871, "c": 42.903}, "sites": [["Sr", "6c", 0, 0, 0.117], ["Sr", "6c", 0, 0, 0.2791], ["N", "6c", 0, 0, 0.4187], ["Br", "3a", 0, 0, 0]], "relaxed_in": "r²SCAN+rVV10", "starting_structure": "a calculated one from the Alexandria database"}, "values": {"unscreened_plasma_energy_of_free_electrons_eV": 1.75, "least_unscreened_plasma_energy_over_polarisations_eV": 0.08, "polarisation_of_plasmon_and_onset": "across c", "lowest_plasmon_eV": 0.94, "interband_onset_eV": 1.72, "width_of_clear_window_above_plasmon_eV": 0.79, "reflectance_percent": {"450 nm": 24, "550 nm": 20, "633 nm": 17, "650 nm": 17}, "permittivity_at_633_nm": {"ε1": 5.6, "ε2": 1.4}, "interband_ε2": {"0.5 eV": 0.0, "0.75 eV": 0.0, "1 eV": 0.0, "1.25 eV": 0.07, "1.5 eV": 0.49, "2 eV": 1.3, "3 eV": 4.0, "5 eV": 2.5}, "colour_CIELAB": {"L*": 51, "a*": -2, "b*": -8, "C*": 8}, "sunlight_absorbed_by_an_opaque_piece_percent": 79, "daylight_through_a_10_nm_film_percent": 76, "width_of_hyperbolic_range_eV": 0.58, "absorption_of_a_small_sphere_in_water_um2_per_um3": {"400 to 700 nm": 7.7, "700 to 1350 nm": 1.5}, "mean_interband_ε2_from_800_to_2500_nm": 0.09}, "ground_state": {"method": "r²SCAN+rVV10", "program": "dft", "energy_above_hull_meV_per_atom": 4, "magnetic_order": "none"}, "notes_on_the_results": {"notes": ["The free electrons' plasma energy is 1.75 eV (2.1 across c and 0.1 along c). The plasmon is given for light polarised across c, where the crystal conducts best. With the transitions between bands, the lowest plasmon lies at 0.94 eV, where that polarisation's ε₁ rises through zero and ε₂, with the free electrons' part, is 0.55. By axis, the lowest plasmons are: 0.94 eV across c and 4.68 eV along c.", "Up to 8 eV, the mean ε₂ of the transitions between bands has local peaks of 4.6 at 2.7 eV, 4.6 at 3.7 eV and 3.4 at 6.1 eV. For light polarised across c, the ε₂ of the transitions between bands first reaches 1 at 1.72 eV. It stays under 1 from the plasmon up to 1.72 eV, which is a clear window of 0.79 eV.", "At 633 nm, by axis, ε is 4.4 + 1.0i across c and 8.0 + 2.1i along c. Depending on the polarisation, it reflects 13% across c and 24% along c, a contrast of 11 points.", "Between 0.5 and 5 eV, a small sphere of it in water absorbs with its most prominent peak at 0.73 eV, where its cross-section for each volume is 44 μm² per μm³ and ε is −3.4 + 1.2i for the polarisation that absorbs most. The sphere's plasmon needs ε₁ near −3.5 and a small ε₂.", "From 0.3 eV, the lowest energy that is looked at, to 0.88 eV the crystal is hyperbolic: ε₁ is negative for one polarisation and positive for another, and in both larger in size than ε₂. The loss matters least at 0.55 eV, where ε is −9.7 + 2.7i across c and 6.1 + 0.00i along c. Its upper end is set by the negative ε₁, and just beyond it ε is −0.57 + 0.64i across c."]}, "run_times": {"this_property": ["r²SCAN+rVV10 single point with independent-particle optics (7 atoms, 361 k-points, 101 bands, k·p interpolation between the k-points): 22 s on 4 vCPUs (AMD EPYC)."]}}